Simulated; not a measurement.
{"material": "amorphous HfO₂ on SiGe", "family": "amorphous insulators on silicon, germanium and other cubic channels", "design": {"channel": "SiGe", "host": "Hf", "guest": "Hf", "share": 0.4, "nitrogen": 0}, "what": "one periodic stack of amorphous HfO₂ and SiGe(001), with two interfaces", "formula": "Hf38Ge44O92Si44", "method": "A stack is periodic, with two abrupt interfaces on SiGe(001), and has no native oxide, interlayer, hydrogen or fixed charge. The insulator has just enough extra anions to take the electrons of the faces' cut bonds. The channel is an unstrained, ordered cell of eight atoms, and not a random alloy. The insulator was melted and quenched between the faces by the learned potential PET-MAD, with every mass set to 25 u, under restraints that keep the channel whole, its back bonds free of anions, the anions apart and the film unpolarised. Then r²SCAN relaxed it for up to about eight steps at one k-point, with the channel's inner planes held, and lined up the two sides by the potentials at their atoms. The insulator's edges are medians over 6 cells of the glass alone, which PET-MAD quenched and r²SCAN relaxed. They are from PBE0 with 1/ε∞ of exact exchange, in one snapshot of PET-MAD's zero-point and 300 K vibrations. The channel's edges are HSE06's at r²SCAN's lattice, with the valence edge raised as spin–orbit coupling raises r²SCAN's. The code is our DFT code, but for the channel's lattice and spin–orbit shift and the glass's ε∞, which are VASP's.", "check_against_measurements": {"summary": "This method failed its check, against internal photoemission from one group on 12 channels and photoemission from seven groups on silicon. Between channels, a change in the insulator's conduction edge over the channel's valence edge was 0.68 eV off (root mean square), where 0.5 was allowed and predicting no change gives 0.70. A change of insulator was 0.69 eV off for electrons, against 0.64, and 0.87 for holes, against 0.92. Without silica, both were about twice as far off as predicting no change. Against internal photoemission, the conduction edges of insulators other than silica lay 0.5 eV too low on silicon, on average, and 0.5 eV too high on germanium. Barriers for holes were 0.7 eV too high on average, and Al₂O₃'s and HfO₂'s on silicon 0.9 to 2.3 eV too high. Nine of the alloy channels weren't compared, SiGe among them. The channel's gap, which the barrier for electrons subtracts, is unchecked, as are the density, the permittivity and the bonds.", "properties": {}}, "caveats": ["The potential feels no long-range field, and it sets where the ions near the interface end up, and so the interface's dipole. Melting eight pairs again in r²SCAN moved their mean barriers by up to 0.7 eV, and the standard errors leave that out.", "A stack has a gap if r²SCAN gives it over 0.3 eV at its one k-point. The others are averaged in, and the mean is unsound if they are the majority.", "By our own rule, a cell is partly crystallised if its cations' strongest Bragg peak is over half a perfect crystal's. Glassy ones have 0.15 to 0.4 of it, and some lie between.", "The hybrid's gaps of these glasses can miss those of real films by about 2 eV either way. Silica's is 9.9 eV against a measured 8.9 (Afanas'ev and Stesmans, 2000)."], "this_stack": {"electron_barrier_ev": 1.978, "hole_barrier_ev": 3.373, "r2scan_gap_at_one_k_point_ev": 1.098}, "mean_of_all_stacks": {"electron_barrier_ev": 1.973, "hole_barrier_ev": 3.378, "percent_with_a_gap": 100.0}, "partly_crystallised": false, "strongest_bragg_peak_of_the_cations": 0.246, "mean_atom_of_the_channel_faces": {"bonds_to_insulator_anions": 2.125, "bonds_to_insulator_cations": 0.0, "bonds_along_the_face": 0.0, "share_with_under_four_bonds": 0.0}, "largest_force_left_ev_angstrom": 0.088, "quench_ps": 13.8, "structure_from_learned_potential": {"lattice_angstrom": [[11.106, 0.0, 0.0], [0.0, 11.106, 0.0], [0.0, 0.0, 30.173]], "sites_fractional": [["Si", 0.9892, 0.9955, 0.4667], ["Ge", 0.2787, 0.2742, 0.4557], ["Si", 0.9668, 0.453, 0.4728], ["Ge", 0.2712, 0.7682, 0.4584], ["Si", 0.5609, 0.032, 0.4686], ["Ge", 0.7589, 0.2529, 0.4481], ["Si", 0.5068, 0.4864, 0.4644], ["Ge", 0.7189, 0.7236, 0.4624], ["Si", 0.1139, 0.3772, 0.4182], ["Ge", 0.3965, 0.1175, 0.4194], ["Si", 0.1176, 0.8784, 0.4176], ["Ge", 0.3896, 0.6216, 0.4163], ["Si", 0.6191, 0.379, 0.4109], ["Ge", 0.8937, 0.1187, 0.4114], ["Si", 0.6243, 0.879, 0.4162], ["Ge", 0.8825, 0.6132, 0.4223], ["Si", 0.0085, 0.2519, 0.3677], ["Ge", 0.2484, 0.0022, 0.3716], ["Si", 0.0015, 0.7461, 0.3718], ["Ge", 0.2457, 0.5043, 0.3714], ["Si", 0.5026, 0.2469, 0.368], ["Ge", 0.7505, 0.9998, 0.3686], ["Si", 0.5043, 0.7522, 0.3693], ["Ge", 0.7507, 0.5053, 0.3691], ["Si", 0.1223, 0.125, 0.3221], ["Ge", 0.3778, 0.375, 0.3221], ["Si", 0.1223, 0.625, 0.3221], ["Ge", 0.3778, 0.875, 0.3221], ["Si", 0.6223, 0.125, 0.3221], ["Ge", 0.8778, 0.375, 0.3221], ["Si", 0.6223, 0.625, 0.3221], ["Ge", 0.8778, 0.875, 0.3221], ["Si", 0.0027, 0.0, 0.2761], ["Ge", 0.2472, 0.25, 0.2761], ["Si", 0.0027, 0.5, 0.2761], ["Ge", 0.2472, 0.75, 0.2761], ["Si", 0.5027, 0.0, 0.2761], ["Ge", 0.7472, 0.25, 0.2761], ["Si", 0.5027, 0.5, 0.2761], ["Ge", 0.7472, 0.75, 0.2761], ["Si", 0.1223, 0.375, 0.2301], ["Ge", 0.3778, 0.125, 0.2301], ["Si", 0.1223, 0.875, 0.2301], ["Ge", 0.3778, 0.625, 0.2301], ["Si", 0.6223, 0.375, 0.2301], ["Ge", 0.8778, 0.125, 0.2301], ["Si", 0.6223, 0.875, 0.2301], ["Ge", 0.8778, 0.625, 0.2301], ["Si", 0.0027, 0.25, 0.184], ["Ge", 0.2472, 0.0, 0.184], ["Si", 0.0027, 0.75, 0.184], ["Ge", 0.2472, 0.5, 0.184], ["Si", 0.5027, 0.25, 0.184], ["Ge", 0.7472, 0.0, 0.184], ["Si", 0.5027, 0.75, 0.184], ["Ge", 0.7472, 0.5, 0.184], ["Si", 0.1223, 0.125, 0.138], ["Ge", 0.3778, 0.375, 0.138], ["Si", 0.1223, 0.625, 0.138], ["Ge", 0.3778, 0.875, 0.138], ["Si", 0.6223, 0.125, 0.138], ["Ge", 0.8778, 0.375, 0.138], ["Si", 0.6223, 0.625, 0.138], ["Ge", 0.8778, 0.875, 0.138], ["Si", 0.0004, 0.001, 0.0899], ["Ge", 0.2516, 0.2487, 0.0909], ["Si", 0.0055, 0.4984, 0.0922], ["Ge", 0.2488, 0.7498, 0.0898], ["Si", 0.505, 0.9988, 0.0904], ["Ge", 0.7514, 0.2461, 0.0922], ["Si", 0.503, 0.4978, 0.0918], ["Ge", 0.7543, 0.7498, 0.0907], ["Si", 0.1241, 0.3757, 0.0455], ["Ge", 0.3909, 0.1343, 0.0437], ["Si", 0.1184, 0.8732, 0.0436], ["Ge", 0.3869, 0.6271, 0.0438], ["Si", 0.6168, 0.3614, 0.0488], ["Ge", 0.8879, 0.1369, 0.0422], ["Si", 0.6325, 0.8776, 0.0439], ["Ge", 0.8932, 0.6268, 0.0449], ["Si", 0.0326, 0.2421, 0.9942], ["Ge", 0.233, 0.0219, 0.0026], ["Si", 0.0292, 0.7289, 0.9944], ["Ge", 0.2348, 0.5175, 0.9989], ["Si", 0.5219, 0.2457, 0.9869], ["Ge", 0.7369, 0.0365, 0.9964], ["Si", 0.5448, 0.7203, 0.0015], ["Ge", 0.7479, 0.4948, 0.0087], ["O", 0.2372, 0.7345, 0.6774], ["O", 0.432, 0.4596, 0.6819], ["O", 0.7041, 0.1487, 0.7324], ["O", 0.7858, 0.4383, 0.9535], ["Hf", 0.6392, 0.4884, 0.9148], ["O", 0.01, 0.2175, 0.6687], ["O", 0.2721, 0.9681, 0.9483], ["O", 0.5415, 0.3583, 0.8748], ["O", 0.8872, 0.8365, 0.7463], ["O", 0.9598, 0.7725, 0.9505], ["O", 0.3294, 0.9844, 0.8422], ["O", 0.7715, 0.5053, 0.7388], ["Hf", 0.8636, 0.6691, 0.7177], ["O", 0.0215, 0.3503, 0.8413], ["Hf", 0.8107, 0.9984, 0.7246], ["O", 0.3818, 0.3226, 0.7962], ["Hf", 0.5465, 0.3615, 0.646], ["Hf", 0.1482, 0.6097, 0.549], ["O", 0.7445, 0.6956, 0.665], ["Hf", 0.3766, 0.0472, 0.9068], ["O", 0.9194, 0.3162, 0.7656], ["Hf", 0.1519, 0.8795, 0.837], ["O", 0.5112, 0.6, 0.898], ["O", 0.885, 0.0029, 0.6672], ["Hf", 0.7111, 0.5343, 0.8003], ["O", 0.6154, 0.115, 0.8502], ["O", 0.3283, 0.4763, 0.864], ["O", 0.0264, 0.4984, 0.5187], ["O", 0.5006, 0.9523, 0.6113], ["O", 0.5246, 0.7324, 0.5821], ["O", 0.6728, 0.9425, 0.7811], ["O", 0.9997, 0.5534, 0.8962], ["O", 0.0839, 0.0641, 0.4987], ["O", 0.5063, 0.7349, 0.6914], ["O", 0.7384, 0.8636, 0.8711], ["O", 0.7054, 0.7043, 0.7642], ["O", 0.8757, 0.9422, 0.4944], ["Hf", 0.1132, 0.11, 0.7137], ["Hf", 0.183, 0.5755, 0.8857], ["O", 0.6344, 0.155, 0.9777], ["O", 0.179, 0.8276, 0.7782], ["Hf", 0.5209, 0.9572, 0.8211], ["O", 0.6297, 0.6018, 0.9892], ["O", 0.3893, 0.9877, 0.6843], ["Hf", 0.5274, 0.0534, 0.7206], ["O", 0.2581, 0.4621, 0.9424], ["O", 0.5023, 0.1922, 0.6788], ["O", 0.9955, 0.3067, 0.9484], ["O", 0.3794, 0.3929, 0.475], ["Hf", 0.581, 0.7637, 0.8962], ["Hf", 0.5457, 0.2627, 0.8188], ["O", 0.067, 0.9821, 0.5979], ["O", 0.0223, 0.71, 0.5835], ["O", 0.3047, 0.0175, 0.5768], ["O", 0.2759, 0.2456, 0.5942], ["O", 0.9731, 0.7282, 0.6639], ["Hf", 0.9131, 0.3753, 0.8947], ["Hf", 0.275, 0.1535, 0.805], ["Hf", 0.7663, 0.0519, 0.8802], ["Hf", 0.611, 0.5908, 0.5529], ["Hf", 0.8957, 0.7055, 0.893], ["Hf", 0.9375, 0.097, 0.616], ["O", 0.42, 0.191, 0.9479], ["O", 0.9792, 0.8226, 0.8491], ["O", 0.9605, 0.0841, 0.7506], ["Hf", 0.1703, 0.1195, 0.5524], ["O", 0.5165, 0.9453, 0.892], ["O", 0.8658, 0.0198, 0.8251], ["O", 0.6689, 0.3469, 0.7854], ["Hf", 0.3922, 0.1122, 0.6297], ["O", 0.3599, 0.8476, 0.4983], ["O", 0.4451, 0.8919, 0.7597], ["O", 0.6494, 0.9441, 0.6908], ["O", 0.7125, 0.3531, 0.668], ["O", 0.1357, 0.2407, 0.7731], ["Hf", 0.8515, 0.7039, 0.6098], ["Hf", 0.5218, 0.7218, 0.7576], ["Hf", 0.3959, 0.8596, 0.5624], ["O", 0.1626, 0.5451, 0.8193], ["O", 0.7294, 0.7594, 0.5203], ["Hf", 0.9738, 0.1725, 0.8126], ["O", 0.4927, 0.2445, 0.5958], ["O", 0.1167, 0.0725, 0.8346], ["O", 0.1771, 0.6823, 0.4935], ["O", 0.5306, 0.7773, 0.8292], ["O", 0.5418, 0.4424, 0.517], ["O", 0.1357, 0.6356, 0.9776], ["Hf", 0.7696, 0.3208, 0.7289], ["O", 0.0477, 0.2256, 0.5839], ["O", 0.8631, 0.2069, 0.873], ["O", 0.8579, 0.3551, 0.4806], ["O", 0.664, 0.1379, 0.4772], ["O", 0.2112, 0.7453, 0.8773], ["O", 0.2485, 0.0446, 0.7531], ["O", 0.4685, 0.1157, 0.784], ["O", 0.1698, 0.4739, 0.6526], ["Hf", 0.0669, 0.4334, 0.7772], ["O", 0.5301, 0.5521, 0.7939], ["Hf", 0.1465, 0.3045, 0.6358], ["O", 0.3508, 0.6507, 0.7527], ["Hf", 0.3944, 0.3615, 0.5504], ["O", 0.8283, 0.6571, 0.8294], ["O", 0.7931, 0.0077, 0.9429], ["Hf", 0.7418, 0.9435, 0.5397], ["O", 0.7516, 0.8498, 0.5986], ["O", 0.2287, 0.4542, 0.7446], ["O", 0.2433, 0.1885, 0.6727], ["O", 0.2722, 0.2331, 0.5137], ["O", 0.1309, 0.138, 0.9837], ["Hf", 0.1172, 0.8167, 0.6329], ["Hf", 0.8106, 0.8338, 0.8082], ["O", 0.5194, 0.3797, 0.9582], ["Hf", 0.5977, 0.8196, 0.6445], ["O", 0.2495, 0.7659, 0.5853], ["Hf", 0.2782, 0.8685, 0.7245], ["O", 0.5106, 0.7906, 0.957], ["O", 0.6045, 0.6107, 0.4795], ["O", 0.5212, 0.4766, 0.5952], ["O", 0.7668, 0.5708, 0.5811], ["O", 0.7296, 0.6605, 0.9129], ["O", 0.2755, 0.4871, 0.5609], ["O", 0.5655, 0.9693, 0.5185], ["O", 0.1395, 0.9441, 0.6857], ["O", 0.9938, 0.5655, 0.7433], ["Hf", 0.3842, 0.3521, 0.9096], ["O", 0.7596, 0.4509, 0.8643], ["Hf", 0.2877, 0.5555, 0.6925], ["Hf", 0.3429, 0.5024, 0.7967], ["O", 0.8076, 0.0809, 0.5734], ["O", 0.3342, 0.2058, 0.8709]]}, "structure_after_r2scan": {"lattice_angstrom": [[11.106, 0.0, 0.0], [0.0, 11.106, 0.0], [0.0, 0.0, 30.173]], "sites_fractional": [["Si", 0.981, 0.992, 0.4644], ["Ge", 0.2739, 0.2746, 0.454], ["Si", 0.9602, 0.452, 0.4705], ["Ge", 0.2614, 0.7656, 0.4585], ["Si", 0.5569, 0.0318, 0.4657], ["Ge", 0.7548, 0.252, 0.4468], ["Si", 0.5012, 0.4838, 0.4634], ["Ge", 0.7125, 0.7201, 0.462], ["Si", 0.1104, 0.3754, 0.4179], ["Ge", 0.3918, 0.1193, 0.4189], ["Si", 0.1136, 0.876, 0.4172], ["Ge", 0.3835, 0.6223, 0.4167], ["Si", 0.616, 0.3776, 0.4107], ["Ge", 0.8894, 0.1192, 0.4104], ["Si", 0.6225, 0.8764, 0.4158], ["Ge", 0.8766, 0.613, 0.4226], ["Si", 0.0067, 0.2508, 0.3669], ["Ge", 0.2461, 0.0004, 0.3712], ["Si", 0.9988, 0.7443, 0.3712], ["Ge", 0.2437, 0.5023, 0.3708], ["Si", 0.501, 0.246, 0.3673], ["Ge", 0.7485, 0.9971, 0.3679], ["Si", 0.501, 0.7505, 0.3689], ["Ge", 0.7484, 0.5031, 0.3687], ["Si", 0.1223, 0.125, 0.3221], ["Ge", 0.3778, 0.375, 0.3221], ["Si", 0.1223, 0.625, 0.3221], ["Ge", 0.3778, 0.875, 0.3221], ["Si", 0.6223, 0.125, 0.3221], ["Ge", 0.8778, 0.375, 0.3221], ["Si", 0.6223, 0.625, 0.3221], ["Ge", 0.8778, 0.875, 0.3221], ["Si", 0.0027, 0.0, 0.2761], ["Ge", 0.2472, 0.25, 0.2761], ["Si", 0.0027, 0.5, 0.2761], ["Ge", 0.2472, 0.75, 0.2761], ["Si", 0.5027, 0.0, 0.2761], ["Ge", 0.7472, 0.25, 0.2761], ["Si", 0.5027, 0.5, 0.2761], ["Ge", 0.7472, 0.75, 0.2761], ["Si", 0.1223, 0.375, 0.2301], ["Ge", 0.3778, 0.125, 0.2301], ["Si", 0.1223, 0.875, 0.2301], ["Ge", 0.3778, 0.625, 0.2301], ["Si", 0.6223, 0.375, 0.2301], ["Ge", 0.8778, 0.125, 0.2301], ["Si", 0.6223, 0.875, 0.2301], ["Ge", 0.8778, 0.625, 0.2301], ["Si", 0.0027, 0.25, 0.184], ["Ge", 0.2472, 0.0, 0.184], ["Si", 0.0027, 0.75, 0.184], ["Ge", 0.2472, 0.5, 0.184], ["Si", 0.5027, 0.25, 0.184], ["Ge", 0.7472, 0.0, 0.184], ["Si", 0.5027, 0.75, 0.184], ["Ge", 0.7472, 0.5, 0.184], ["Si", 0.1223, 0.125, 0.138], ["Ge", 0.3778, 0.375, 0.138], ["Si", 0.1223, 0.625, 0.138], ["Ge", 0.3778, 0.875, 0.138], ["Si", 0.6223, 0.125, 0.138], ["Ge", 0.8778, 0.375, 0.138], ["Si", 0.6223, 0.625, 0.138], ["Ge", 0.8778, 0.875, 0.138], ["Si", 0.9958, 0.0035, 0.0898], ["Ge", 0.249, 0.2509, 0.0906], ["Si", 0.0016, 0.5012, 0.0925], ["Ge", 0.2455, 0.752, 0.09], ["Si", 0.5007, 0.0015, 0.0901], ["Ge", 0.7477, 0.2491, 0.092], ["Si", 0.5003, 0.4989, 0.0915], ["Ge", 0.7508, 0.7534, 0.091], ["Si", 0.1178, 0.3776, 0.0455], ["Ge", 0.3842, 0.1343, 0.0417], ["Si", 0.1122, 0.8747, 0.0436], ["Ge", 0.3806, 0.6271, 0.0435], ["Si", 0.6122, 0.3624, 0.0473], ["Ge", 0.8784, 0.1366, 0.0409], ["Si", 0.6268, 0.8789, 0.0436], ["Ge", 0.8863, 0.6287, 0.045], ["Si", 0.0224, 0.2461, 0.9949], ["Ge", 0.2213, 0.0246, 0.0025], ["Si", 0.0193, 0.732, 0.9951], ["Ge", 0.2248, 0.5215, 0.9997], ["Si", 0.5126, 0.2475, 0.9871], ["Ge", 0.7254, 0.036, 0.9948], ["Si", 0.5361, 0.7229, 0.002], ["Ge", 0.7403, 0.4993, 0.0089], ["O", 0.2149, 0.7388, 0.6774], ["O", 0.4072, 0.464, 0.6806], ["O", 0.6815, 0.1567, 0.732], ["O", 0.7772, 0.4484, 0.9525], ["Hf", 0.6259, 0.4998, 0.9162], ["O", 0.991, 0.2208, 0.6668], ["O", 0.2514, 0.9748, 0.9469], ["O", 0.5285, 0.3711, 0.8739], ["O", 0.8616, 0.8448, 0.7459], ["O", 0.9473, 0.7714, 0.951], ["O", 0.3033, 0.993, 0.8421], ["O", 0.7496, 0.5137, 0.7403], ["Hf", 0.8408, 0.6768, 0.7185], ["O", 0.9997, 0.3553, 0.8408], ["Hf", 0.787, 0.0067, 0.7236], ["O", 0.3602, 0.3292, 0.7934], ["Hf", 0.523, 0.3625, 0.6465], ["Hf", 0.1318, 0.609, 0.5486], ["O", 0.7236, 0.6985, 0.6651], ["Hf", 0.3539, 0.0583, 0.9061], ["O", 0.8965, 0.3232, 0.7649], ["Hf", 0.1318, 0.8886, 0.8387], ["O", 0.4921, 0.6037, 0.8995], ["O", 0.8624, 0.0118, 0.6664], ["Hf", 0.6886, 0.543, 0.8015], ["O", 0.5897, 0.1233, 0.852], ["O", 0.3129, 0.4816, 0.8629], ["O", 0.0143, 0.4975, 0.5173], ["O", 0.4797, 0.953, 0.611], ["O", 0.5077, 0.7317, 0.5822], ["O", 0.6468, 0.9511, 0.7775], ["O", 0.9869, 0.5552, 0.8962], ["O", 0.0733, 0.0596, 0.4978], ["O", 0.4882, 0.7425, 0.6917], ["O", 0.6854, 0.8871, 0.8626], ["O", 0.6816, 0.7117, 0.7659], ["O", 0.8662, 0.9363, 0.4911], ["Hf", 0.0902, 0.1143, 0.7128], ["Hf", 0.1697, 0.5789, 0.8862], ["O", 0.6237, 0.1549, 0.9743], ["O", 0.1564, 0.837, 0.7799], ["Hf", 0.5047, 0.961, 0.8222], ["O", 0.622, 0.6056, 0.9875], ["O", 0.3675, 0.9902, 0.6844], ["Hf", 0.5056, 0.0548, 0.7215], ["O", 0.2481, 0.4689, 0.9425], ["O", 0.479, 0.1953, 0.6791], ["O", 0.9813, 0.3081, 0.9487], ["O", 0.3713, 0.3951, 0.4742], ["Hf", 0.5539, 0.7707, 0.8961], ["Hf", 0.5203, 0.2692, 0.8197], ["O", 0.045, 0.9786, 0.5979], ["O", 0.0041, 0.7054, 0.5844], ["O", 0.2841, 0.0174, 0.5767], ["O", 0.2591, 0.2492, 0.5928], ["O", 0.9509, 0.7324, 0.6644], ["Hf", 0.8958, 0.3798, 0.8958], ["Hf", 0.2531, 0.1592, 0.804], ["Hf", 0.7425, 0.0628, 0.8805], ["Hf", 0.5957, 0.5906, 0.5527], ["Hf", 0.8843, 0.7049, 0.8934], ["Hf", 0.9198, 0.0975, 0.6139], ["O", 0.4065, 0.1986, 0.947], ["O", 0.9537, 0.8349, 0.852], ["O", 0.9374, 0.0909, 0.7501], ["Hf", 0.1573, 0.1232, 0.5503], ["O", 0.4847, 0.9488, 0.8934], ["O", 0.8405, 0.029, 0.825], ["O", 0.6452, 0.3543, 0.7868], ["Hf", 0.3724, 0.1131, 0.6296], ["O", 0.3481, 0.8446, 0.4991], ["O", 0.4218, 0.898, 0.7599], ["O", 0.6284, 0.9522, 0.6884], ["O", 0.6864, 0.3625, 0.6696], ["O", 0.1128, 0.2467, 0.7721], ["Hf", 0.8325, 0.7035, 0.6099], ["Hf", 0.4979, 0.7276, 0.7583], ["Hf", 0.3759, 0.8577, 0.5635], ["O", 0.1431, 0.5469, 0.8197], ["O", 0.7227, 0.7536, 0.5203], ["Hf", 0.9509, 0.1802, 0.8121], ["O", 0.4755, 0.2434, 0.5957], ["O", 0.0932, 0.0809, 0.8341], ["O", 0.1651, 0.6811, 0.4935], ["O", 0.4946, 0.7805, 0.8291], ["O", 0.5335, 0.4407, 0.5164], ["O", 0.126, 0.6392, 0.9779], ["Hf", 0.7441, 0.3292, 0.7305], ["O", 0.0315, 0.2241, 0.5819], ["O", 0.8392, 0.2162, 0.8731], ["O", 0.8527, 0.3533, 0.4793], ["O", 0.6591, 0.1375, 0.4749], ["O", 0.1888, 0.7491, 0.877], ["O", 0.2269, 0.0513, 0.752], ["O", 0.4471, 0.1199, 0.7848], ["O", 0.148, 0.4771, 0.6501], ["Hf", 0.045, 0.4399, 0.7771], ["O", 0.5077, 0.5571, 0.7932], ["Hf", 0.1271, 0.3061, 0.6338], ["O", 0.328, 0.6561, 0.7514], ["Hf", 0.3825, 0.3635, 0.5501], ["O", 0.8091, 0.6689, 0.8297], ["O", 0.7766, 0.0006, 0.9406], ["Hf", 0.7316, 0.9394, 0.537], ["O", 0.7357, 0.85, 0.5976], ["O", 0.2044, 0.4602, 0.7433], ["O", 0.2214, 0.1887, 0.6707], ["O", 0.2627, 0.231, 0.5118], ["O", 0.1228, 0.1445, 0.984], ["Hf", 0.0956, 0.8179, 0.6329], ["Hf", 0.79, 0.8442, 0.8086], ["O", 0.5108, 0.3835, 0.958], ["Hf", 0.5804, 0.8228, 0.6442], ["O", 0.2304, 0.7663, 0.5857], ["Hf", 0.2555, 0.8736, 0.725], ["O", 0.4944, 0.7928, 0.9583], ["O", 0.5945, 0.6099, 0.4791], ["O", 0.4999, 0.4747, 0.5939], ["O", 0.747, 0.568, 0.5829], ["O", 0.7115, 0.6797, 0.9106], ["O", 0.2617, 0.4888, 0.5587], ["O", 0.5585, 0.9694, 0.5156], ["O", 0.1158, 0.9472, 0.6861], ["O", 0.972, 0.5735, 0.7437], ["Hf", 0.3745, 0.3609, 0.9097], ["O", 0.7461, 0.4638, 0.8651], ["Hf", 0.2629, 0.5595, 0.6914], ["Hf", 0.3211, 0.5073, 0.7956], ["O", 0.7939, 0.0784, 0.57], ["O", 0.3237, 0.2181, 0.8685]]}, "definitions": "The barrier for holes is the channel's valence edge less the insulator's, and that for electrons is the insulator's conduction edge less the channel's. By our own rule, the glass's valence edge passes over one filled level for every 20 anions, which in oxides usually puts it 0.2 to 0.7 eV under the highest, and with nitrogen can put it further. Its conduction edge passes over up to as many empty levels that are spread over fewer than ten atoms.", "run_times": ["r²SCAN and HSE06 on the channel's crystal in our DFT code (8 atoms): 40 s on 16 vCPUs (AMD EPYC).", "melt, quench and vibrations of the glass with PET-MAD, 6 runs (99 atoms): 858 to 1,550 s each on 4 vCPUs (AMD EPYC, Intel Xeon).", "r²SCAN relaxation of the glass in our DFT code, 6 runs (99 atoms): 121 to 575 s each on 16 vCPUs (AMD EPYC, Intel Xeon).", "levels of the glass in our DFT code, once with HSE06 and twice with dielectric-dependent PBE0, 6 runs (99 atoms): 457 to 883 s each on 16 vCPUs (AMD EPYC, Intel Xeon).", "melt and quench of the insulator on the channel with PET-MAD, 10 runs (218 atoms): 521 to 1,100 s each on 16 vCPUs (AMD EPYC, Intel Xeon).", "r²SCAN relaxation of the stack in our DFT code, 10 runs (218 atoms): 183 to 471 s each on 16 vCPUs (AMD EPYC, Intel Xeon)."]}